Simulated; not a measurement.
{"formula": "P4N4F8", "space_group": "P2_1/c", "property": "band gap", "method": {"name": "HSE06, without phonons or spin–orbit coupling, but for the values that name the coupling", "program": "dft", "known_error": "In our tests on crystals of molecules or rare-gas atoms, HSE06's gap was 2 to 4.6 eV narrower than our G₀W₀'s and 3.8 narrower than one measured band gap, though 0.3 above one edge of absorption."}, "notes": ["Coordinates of k are in the reciprocal axes of the conventional cell."], "caution": "The crystal's structure or ground state is in some doubt; see the notes after the results.", "structure": {"cell": {"a": 4.677, "b": 13.396, "c": 7.214, "beta": 108.86}, "sites": [["P", "4e", 0.0609, 0.1206, 0.189], ["P", "4e", 0.3528, 0.5713, 0.7109], ["N", "4e", 0.2155, 0.6101, 0.4987], ["N", "4e", 0.2816, 0.0333, 0.277], ["F", "4e", 0.0588, 0.6585, 0.1493], ["F", "4e", 0.2507, 0.2118, 0.1706], ["F", "4e", 0.3094, 0.6498, 0.855], ["F", "4e", 0.3009, 0.0781, 0.7392]], "relaxed_in": "r²SCAN+rVV10", "starting_structure": "a measured one from the Crystallography Open Database"}, "values": {"band_gap_eV": 7.11, "gap_type": "indirect", "valence_top_at": "zone-boundary point k = (0.5, 0, 0)", "conduction_bottom_at": "Γ", "least_direct_gap_eV": 7.37, "least_direct_gap_at": "Γ", "band_gap_with_spin_orbit_eV": 7.11}, "ground_state": {"method": "r²SCAN+rVV10", "program": "dft", "energy_above_hull_meV_per_atom": 0, "band_gap_eV": 6.01, "magnetic_order": "none"}, "notes_on_the_results": {"notes": ["Spin–orbit coupling doesn't change the gap in r²SCAN on this structure, and so is taken not to change HSE06's.", "The remaining notes are on the crystal's structure and ground state.", "Its volume ends 14% smaller and its cell's a ends 9% shorter than in the measured structure from which it began. The calculation leaves out thermal and zero-point expansion."]}, "run_times": {"this_property": ["HSE06 single point with band energies (32 atoms, 12 k-points, bands at 4 k-points): 18 s on 16 vCPUs (AMD EPYC).", "r²SCAN single point (32 atoms, 24 k-points): 22 s on 4 vCPUs (Intel Xeon).", "r²SCAN single point (32 atoms, 96 k-points): 25 s on 16 vCPUs (Intel Xeon).", "r²SCAN single point with band energies, 3 runs (32 atoms, 24 k-points): from 9 s (bands at 11 k-points) to 11 s (bands at 21 k-points) on 16 vCPUs, summing to 31 s.", "r²SCAN+SOC single point with band energies (32 atoms, 24 k-points, with a search for the band edges over many further k-points): 35 s on 16 vCPUs (Intel Xeon).", "Together these used 31 vCPU-minutes.", "Of these, the runs added for a study of the band edges with spin–orbit coupling (methods run: r²SCAN, r²SCAN+SOC) used 26 vCPU-minutes.", "A calculation may also rest on runs that weren't added for it."]}}